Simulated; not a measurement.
{"formula": "Ca3Ga2P4", "space_group": "Pnnm", "property": "lattice thermal conductivity", "of": {"temperature_K": 600}, "method": {"name": "the phonons' Boltzmann equation with three-phonon, four-phonon and isotope scattering, and wave-like tunnelling between branches, on forces from r²SCAN", "program": "The DFT code, phono3py 4.13 and FourPhonon 1.3, with our own scripts for the force constants", "known_error": "In our test of r²SCAN near 300 K on 44 crystals that are bonded in three dimensions, it lay typically 13% above single crystals' measured values and 50% above polycrystals', and one in ten was off by a factor of 2."}, "notes": ["The crystal is taken as perfectly ordered, and any mixing of its elements on one kind of site, as in a solid solution, would usually lower the conductivity, and greatly if their masses differ widely.", "The conductivity is a mean over directions, for the perfect lattice as it is at 0 K, whether or not that survives to this temperature.", "The force constants were fitted to the forces in 78 randomly displaced supercells, with Born charges found by perturbation theory with r²SCAN.", "The strongest bonds set the cubic forces' share, which says little of a loosely held atom.", "The carriers' medians are weighted by the heat that each mode carries, and that of the free path needn't be the product of the other two. These medians follow whichever modes still carry the heat, so more scattering can raise them.", "The carriers' speed along a direction is only its part that way, and the figures that name no direction are of the mean.", "Branches are counted from the lowest at each wavevector.", "The phonons' mesh has 405 wavevectors, and a listed mode's share of the heat is that of all its equivalent wavevectors together. The modes nearest Γ also stand for the longer waves that the mesh misses, so their shares, and those of the lowest frequencies, depend on the mesh.", "Tunnelling between branches is in the conductivity, and is left out of the shares of the heat and of the medians.", "An element's sites are numbered in the order in which the structure lists them.", "Wavevectors q are in the reciprocal axes of the conventional cell."], "values": {"conductivity_W_per_m_K": 1.8, "conductivity_by_axis_W_per_m_K": {"a": 1.3, "b": 1.4, "c": 2.9}, "isotopically_pure_conductivity_W_per_m_K": 1.8, "conductivity_in_100_nm_grains_W_per_m_K": 1.5, "conductivity_by_axis_within_one_100_nm_grain_W_per_m_K": {"a": 0.98, "b": 1.2, "c": 2.3}, "frequency_below_which_heat_is_carried_in_100_nm_grains_cm-1": {"50%": 67, "90%": 190}, "percent_of_heat_by_the_lowest_three_branches_in_100_nm_grains": 49, "lattice_thermal_diffusivity_mm2_per_s": 1.0, "isochoric_heat_capacity_MJ_per_m3_K": 1.83, "heat_carriers": {"median_free_path_nm": 18, "median_speed_km_per_s": 3.1, "median_lifetime_ps": 4.5, "percent_of_heat_capacity_that_carries_half_the_heat": 0.6}, "heat_carriers_along_the_best_direction": {"median_speed_km_per_s": 2.6, "median_lifetime_ps": 4.0, "percent_of_heat_capacity_that_carries_half_the_heat": 0.53}, "heat_carriers_along_the_worst_direction": {"median_speed_km_per_s": 2.2, "median_lifetime_ps": 6.1, "percent_of_heat_capacity_that_carries_half_the_heat": 0.23}, "frequency_below_which_heat_is_carried_cm-1": {"50%": 58, "90%": 168}, "percent_of_heat_by_frequency_cm-1": {"0 to 25": 12, "25 to 50": 32, "50 to 75": 20, "75 to 100": 12, "100 to 125": 6, "125 to 150": 5, "150 to 175": 3, "175 to 200": 2, "200 to 225": 2, "225 to 250": 1, "over 250": 4}, "percent_of_heat_by_branch": {"1": 20, "2": 20, "3": 17, "4": 10, "5": 7, "6": 1, "7 to 54": 25}, "modes_that_carry_the_most_heat": [{"branch": 3, "at": "q = (0, 0, 1/15)", "equivalent_wavevectors": 2, "frequency_cm-1": 35, "speed_km_per_s": 6.3, "lifetime_ps": 26, "percent_of_heat": 5.3}, {"branch": 3, "at": "q = (1/9, 0, 1/15)", "equivalent_wavevectors": 4, "frequency_cm-1": 46, "speed_km_per_s": 5.9, "lifetime_ps": 13, "percent_of_heat": 4.2}, {"branch": 2, "at": "q = (1/9, 0, 0)", "equivalent_wavevectors": 2, "frequency_cm-1": 21, "speed_km_per_s": 3.6, "lifetime_ps": 46, "percent_of_heat": 3.4}, {"branch": 1, "at": "q = (0, 0, 1/15)", "equivalent_wavevectors": 2, "frequency_cm-1": 21, "speed_km_per_s": 3.7, "lifetime_ps": 45, "percent_of_heat": 3.3}, {"branch": 2, "at": "q = (0, 1/3, 1/15)", "equivalent_wavevectors": 4, "frequency_cm-1": 34, "speed_km_per_s": 3.5, "lifetime_ps": 17, "percent_of_heat": 2.5}, {"branch": 2, "at": "q = (1/9, 1/3, 1/15)", "equivalent_wavevectors": 8, "frequency_cm-1": 39, "speed_km_per_s": 3.3, "lifetime_ps": 11, "percent_of_heat": 2.4}, {"branch": 5, "at": "q = (1/9, 1/3, 1/15)", "equivalent_wavevectors": 8, "frequency_cm-1": 64, "speed_km_per_s": 5.2, "lifetime_ps": 4.0, "percent_of_heat": 2.2}, {"branch": 4, "at": "q = (1/9, 1/3, 0)", "equivalent_wavevectors": 4, "frequency_cm-1": 52, "speed_km_per_s": 5.1, "lifetime_ps": 6.1, "percent_of_heat": 1.9}], "heat_capacity_weighted_anharmonic_linewidth_percent_of_frequency": 3.6, "cubic_forces_at_classical_thermal_displacements_percent_of_harmonic": 27, "four_phonon_percent_of_heat_carrying_phonons_scattering": 14, "tunnelling_percent_of_conductivity": 16}, "structure": {"cell": {"a": 6.474, "b": 15.304, "c": 4.01}, "sites": [["Ca", "2a", 0, 0, 0], ["Ca", "4g", 0.2856, 0.1974, 0], ["Ga", "4g", 0.1304, 0.4148, 0], ["P", "4g", 0.2333, 0.5654, 0], ["P", "4g", 0.2507, 0.836, 0]], "relaxed_in": "r²SCAN", "starting_structure": "a calculated one from the Alexandria database"}, "ground_state": {"method": "r²SCAN", "program": "dft", "energy_above_hull_meV_per_atom": 0, "magnetic_order": "none"}, "notes_on_the_results": {"notes": ["The conductivity would be 16% higher without four-phonon scattering, and 1% lower in the relaxation-time approximation.", "Our own correction for the longest sound waves, which phono3py's mesh samples poorly, gives 12% of the conductivity.", "The grains' walls are taken to scatter every phonon. The conductivity in grains includes 0.29 W/(m K) of tunnelling, which was calculated again with the walls' scattering added to the modes' widths. The values by axis within one grain include tunnelling.", "Tunnelling isn't calculated again for the mean values without four-phonon scattering and with one isotope of each element, but is held at 0.29 W/(m K).", "By the fitted force constants, the lowest optical mode at Γ is 54 cm⁻¹, moving the atoms mostly along a, with 48% of its kinetic energy on Ga, 36% on P (21% on P1 and 15% on P2) and 16% on Ca (15% on Ca1); and the lowest mode of the waves that double the cell, at q = (0, 1/2, 0), is 34 cm⁻¹, moving the atoms mostly along a, with 39% of its kinetic energy on Ga, 32% on P (17% on P1 and 16% on P2) and 29% on Ca (17% on Ca2 and 11% on Ca1). Under 40 cm⁻¹ the fit can be off by tens of cm⁻¹, and can hide a weak instability. A mode can be low because its atoms are heavy, so these shares needn't show which atom is held most loosely.", "A separate calculation of its harmonic spectrum, by frozen waves, found no imaginary mode at its own wavevectors.", "The remaining notes are on the crystal's structure and ground state.", "At its size, the gap in r²SCAN is typically 20 to 40% too narrow, by our tests, and can be under half the real one."]}, "run_times": {"this_property": ["Drawing of randomly displaced supercells: 2 s on 4 vCPUs (Intel Xeon).", "r²SCAN single point, 82 runs: from 5 s (54 atoms, 4 k-points) to 43 s (90 atoms, 12 k-points) on 16 vCPUs, summing to 25 min.", "r²SCAN DFPT permittivity and Born charges with their ground state (18 atoms, 56 k-points, 416-point k-mesh for the density and further k-points of its own for the field's response): 1.9 min on 16 vCPUs (AMD EPYC).", "phono3py and FourPhonon, phonon Boltzmann transport with three-phonon scattering and randomly sampled four-phonon processes, after a fit of force constants to given forces (18 atoms, 405 three-phonon q-points): 4.4 min on 16 vCPUs (AMD EPYC).", "Together these used 8.3 vCPU-hours."]}}